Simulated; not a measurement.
{"formula": "Hg3S2F2", "space_group": "I2_13", "property": "refractive index and optical absorption", "method": {"name": "r²SCAN by independent particles, moved to HSE06's gap, without excitons, local fields, phonons or spin–orbit coupling", "program": "dft", "known_error": "In our tests on 54 crystals with direct gaps over 1.2 eV, it missed the refractive index measured below the gap by 3% on average, while Abbe numbers were about a quarter too high, and absorption near the edge was often only half the measured."}, "notes": ["If p, d or f levels of Hg form a band edge, spin–orbit coupling mixes them, which can brighten a weak or forbidden transition, though not one that parity forbids.", "The onsets share the error of HSE06's gap. In our tests on 150 semiconductors to which it gave 1 to 4 eV, HSE06 missed the measured gap by 0.3 eV on average, and was up to about 1 eV too narrow in ionic ones.", "The remaining notes are on the crystal's structure and ground state.", "The gap in r²SCAN is typically 20 to 30% too narrow, by our tests."], "values": {"refractive_index_at_long_wavelengths": 2.31, "electronic_permittivity": 5.33, "refractive_index_at_589_nm": 2.41, "abbe_number": 16, "onset_of_direct_absorption_at_1_per_μm_eV": 3.45, "onset_above_band_gap_eV": 0.19, "onset_of_direct_absorption_at_10_per_μm_eV": 4.15, "direct_absorption_at_589_nm_per_μm": 0, "efficiency_of_an_ideal_solar_cell_0.5_μm_thick_by_direct_absorption_percent": 1.4}, "structure": {"cell": {"a": 8.183}, "sites": [["Hg", "12b", 0.3278, 0, 0.25], ["S", "8a", 0.2887, 0.2887, 0.2887], ["F", "8a", 0.033, 0.033, 0.033]], "relaxed_in": "r²SCAN", "starting_structure": "a measured one from the Crystallography Open Database"}, "ground_state": {"method": "r²SCAN", "program": "dft", "energy_above_hull_meV_per_atom": 0, "magnetic_order": "none"}, "notes_on_the_results": {"notes": ["Every transition is moved up by 0.73 eV, which makes the least direct gap 3.39 eV, as in HSE06. The band gap in HSE06 is 3.26 eV, and without phonons nothing is absorbed between the two.", "The transition across r²SCAN's least direct gap, at Γ, is weak: its Kane energy 2|p|²/m is 0.22 eV, as a mean over polarisations. That is summed over the 5 transitions within about 0.03 eV of the lowest. The first transition at that point whose mean Kane energy is 1 eV or more lies 0.17 eV higher.", "Up to 10 eV, the mean ε₂, smoothed, has peaks of 9.1 at 5.1 eV and 8.4 at 6.5 eV."]}, "run_times": {"this_property": ["HSE06 single point with band energies (14 atoms, 32 k-points, bands at 1 k-point): 36 s on 16 vCPUs (AMD EPYC).", "r²SCAN single point with independent-particle optics, 2 runs (14 atoms, 4×4×4 k-mesh): 11 s (1 k-point for the optics, 26 empty bands) and 95 s (54 empty bands) on 4 vCPUs (AMD EPYC).", "Together these used 17 vCPU-minutes."]}}